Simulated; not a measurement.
{"formula": "Ba2Mg(PO4)2", "space_group": "P2_1/c", "property": "relaxed structure and formation energy", "method": {"name": "r²SCAN", "program": "dft", "known_error": "On oxides and halides in our tests, it missed measured formation enthalpies by 0.07 eV per atom and volumes by 1% on average. Its competing phases and elements may have used one too. Put on one zero, their energies agreed within 0.13 meV per atom in nine of ten, but about one magnetic run in fifty ended in another state."}, "notes": ["A learned potential took the relaxation's first steps, and DFT finished it. No distortion of lower symmetry was looked for, except any that an order of spins or orbitals brings, so the crystal may be unstable against one.", "The hull is built from a list of measured and predicted phases of these elements, in the same method. Most of those were relaxed by a learned potential and then loosely by DFT, which in a few left the potential's cell as it was.", "A label such as Ba1 counts that element's sites, in the structure's order.", "The formation energy is relative to bcc Ba, hcp Mg, black P (measured enthalpies usually start from red P or else from white P, which lies higher) and O₂ molecules.", "Our list of phases has no other structure of this formula, so none was compared.", "The gap in r²SCAN is typically 20 to 30% too narrow, by our tests."], "structure": {"cell": {"a": 5.317, "b": 8.841, "c": 17.005, "beta": 107.69}, "sites": [["Ba", "4e", 0.0266, 0.1573, 0.2714], ["Ba", "4e", 0.1808, 0.7045, 0.9801], ["Mg", "4e", 0.4075, 0.0138, 0.134], ["P", "4e", 0.1874, 0.087, 0.9222], ["P", "4e", 0.418, 0.1098, 0.6665], ["O", "4e", 0.0997, 0.6369, 0.623], ["O", "4e", 0.2324, 0.0824, 0.0148], ["O", "4e", 0.24, 0.0264, 0.5899], ["O", "4e", 0.2349, 0.5674, 0.3862], ["O", "4e", 0.2921, 0.6103, 0.8341], ["O", "4e", 0.3134, 0.2262, 0.1666], ["O", "4e", 0.3825, 0.1967, 0.9007], ["O", "4e", 0.3971, 0.0295, 0.7451]], "relaxed_in": "r²SCAN", "before_relaxation": {"source": "a measured one from the Crystallography Open Database", "space_group": "P2_1/c", "cell": {"a": 5.294, "b": 8.837, "c": 16.936, "beta": 107.61}, "sites": [["Ba", "4e", 0.0255, 0.1567, 0.2714], ["Ba", "4e", 0.1872, 0.7033, 0.9805], ["Mg", "4e", 0.4061, 0.0157, 0.1342], ["P", "4e", 0.1865, 0.0881, 0.9223], ["P", "4e", 0.4167, 0.1083, 0.6665], ["O", "4e", 0.1027, 0.6366, 0.6234], ["O", "4e", 0.2284, 0.0834, 0.0147], ["O", "4e", 0.2352, 0.0261, 0.5922], ["O", "4e", 0.2358, 0.5654, 0.3874], ["O", "4e", 0.2909, 0.6108, 0.8338], ["O", "4e", 0.3152, 0.228, 0.1676], ["O", "4e", 0.3755, 0.1984, 0.9017], ["O", "4e", 0.3983, 0.0296, 0.744]]}}, "values": {"formation_energy_eV_per_atom": -3.055, "energy_above_hull_meV_per_atom": 4, "cohesive_energy_eV_per_atom": 5.77, "band_gap_eV": 5.41, "gap_is_direct": false, "least_direct_gap_eV": 5.43, "density_g_per_cm3": 4.26, "volume_Å3_per_atom": 14.65, "magnetic_order": "none", "dimensions_of_bonding": 3, "is_polar": false, "nearest_neighbours_Å": {"P–O": 1.52, "Mg–O": 2.04, "Ba–O": 2.64}, "neighbours": {"Ba1": "7 O at 2.73 to 2.91 Å [3 more O at 3.50 to 3.57 Å]", "Ba2": "8 O at 2.64 to 3.09 Å [1 more O at 3.39 Å]", "Mg": "6 O at 2.04 to 2.34 Å [MgO₆ octahedron, uneven bonds, angles 67 to 111°]", "P1 and P2": "4 O at 1.52 to 1.55 Å", "O1 and O4": "1 P at 1.55 Å, 1 Mg at 2.07 to 2.09 Å and 2 Ba at 2.64 to 2.95 Å", "O2 and O8": "1 P at 1.52 to 1.55 Å, 1 Mg at 2.04 to 2.05 Å and 1 Ba at 2.74 to 2.92 Å", "O3": "1 P at 1.55 Å and 2 Ba at 2.70 and 2.72 Å", "O5": "1 P at 1.55 Å and 3 Ba (1 at 2.79, 1 at 2.85 and 1 at 2.91 Å)", "O6": "1 P at 1.55 Å, 1 Mg at 2.06 Å and 2 Ba at 2.74 and 3.09 Å", "O7": "1 P at 1.54 Å, 1 Mg at 2.34 Å and 2 Ba at 2.72 and 2.75 Å"}, "shortest_distances_of_other_pairs_Å": {"Ba–Mg": 3.64}, "lowest_mixture_of_other_formulas": [{"formula": "Ba3(PO4)2", "space_group": "R-3m", "share_of_atoms": 0.5, "formation_energy_eV_per_atom": -3.151, "structure_is_from": "the Materials Project"}, {"formula": "BaMg2(PO4)2", "space_group": "R-3", "share_of_atoms": 0.5, "formation_energy_eV_per_atom": -2.967, "structure_is_from": "OQMD"}], "energy_above_that_mixture_meV_per_atom": 4}, "measured": ["Measured at 293 K: a = 5.294 Å, b = 8.837 Å, c = 16.936 Å and β = 107.61° (Lucas et al., Acta Crystallographica C, 1997; COD 2006885). The relaxed volume is 0.8% larger. In the measured cell, the relaxed fractional coordinates put every atom within 0.06 Å of its measured place.", "Measured: volume 14.52 Å³/atom (293 K, diffraction)."], "notes_on_the_results": {"notes": ["Through its 7 O, Ba1 shares a face with 1 Ba, edges with 1 Mg and 1 P, and corners with 5 Ba, 3 Mg and 5 P. Through its 8 O, Ba2 shares a face with 1 Ba, edges with 1 Ba, 2 Mg and 2 P, and corners with 3 Ba, 1 Mg and 4 P. Through its 6 O, Mg shares edges with 3 Ba and 1 P, and corners with 4 Ba and 4 P. Through its 4 O, P1 shares edges with 2 Ba and 1 Mg, and corners with 3 Ba and 2 Mg. Through its 4 O, P2 shares an edge with 1 Ba, and corners with 6 Ba and 2 Mg.", "The relaxed crystal is itself among the listed phases, one from the Materials Project, and the Materials Project or the COD lists a sample in its space group.", "No moments survive from a start with parallel spins.", "The band gap is indirect, from the zone-boundary point k = (0.5, 0, 0) to Γ. The least direct gap lies at Γ. Here k is in the reciprocal axes of the conventional cell."]}, "run_times": {"relaxation_and_ground_state": ["The learned potential PET-MAD, first guess at the structure, which DFT may not use (52 atoms): 19 s on 4 vCPUs (AMD EPYC).", "r²SCAN single point, 2 runs (52 atoms): 12 s (12 k-points, spin-polarised) and 22 s (60 k-points) on 16 vCPUs (AMD EPYC).", "r²SCAN relaxation (52 atoms, 12 k-points, 6 steps): 21 s on 16 vCPUs (AMD EPYC).", "r²SCAN single point with band energies, 2 runs (52 atoms, 12 k-points): 13 s (bands at 10 k-points) and 39 s (bands at 63 k-points) on 16 vCPUs (AMD EPYC).", "Together these used 30 vCPU-minutes."]}}